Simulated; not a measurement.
{"formula": "Li2ZrF6", "space_group": "P-31m", "property": "orbital make-up of the electronic states", "method": {"name": "r²SCAN, with Löwdin's projections of the states", "program": "our DFT code", "known_error": "In our tests on 61 crystals, our DFT code and VASP agreed within 0.05 eV on a centre and 1 point on a share nine times in ten, but another choice of orbitals often changes a share by 10 to 60% of itself, and typically moves a centre by 0.1 eV, or by 0.3 for an early metal's d and 0.7 for a metal's p."}, "notes": ["Our DFT code projects the states on free atoms' orbitals, made orthogonal by Löwdin's method, and our own script averages over energy, so counts and shares are approximate.", "A shell's centre is the mean energy of the middle 80% of its filled states, over all its element's atoms, and its marks are the means around their 10% and 90% points. Its count includes its share of the bonds, so a formally empty shell has one too.", "What a shell has below the lowest energy that is counted, as in the 2s bands of N, O and F, is left out, so its count can be short.", "Energies are from the valence-band top, and states are counted down to −12 eV. A shell may have gaps between its marks, so its centre is a mean and needn't be a level. Weight in a distant band can pull a mark far out, and the centre too.", "The shares of the highest filled and the lowest empty state are means over any states that are degenerate with them. Those within 0.3 eV can differ, since a flatter band nearby can outweigh that state.", "The rest of the states lies in shells that aren't named, such as most elements' outer s, or in no orbital, as between the atoms. Most metals' empty p shells aren't projected on, so their neighbours' counts and shares take in part of that weight.", "The remaining notes are on the crystal's structure and ground state.", "The gap of a halide in r²SCAN is typically 25 to 35% too narrow, by our tests."], "structure": {"cell": {"a": 4.951, "c": 4.642}, "sites": [["Li", "2c", "1/3", "2/3", 0], ["Zr", "1b", 0, 0, 0.5], ["F", "6k", 0.3304, 0, 0.2431]], "relaxed_in": "r²SCAN", "starting_structure": "a measured one from the Crystallography Open Database"}, "values": {"filled_shells": {"Zr 4d": {"electrons_per_atom": 1.5, "centre_eV": -2.26, "lower_mark_eV": -3.0, "upper_mark_eV": -1.0}, "F 2p": {"electrons_per_atom": 5.6, "centre_eV": -1.15, "lower_mark_eV": -2.6, "upper_mark_eV": -0.2}}, "shares_within_0.3_eV_of_the_valence_band_top_percent": {"F 2p": 99, "Zr 4d": 1}, "shares_within_0.3_eV_of_the_conduction_band_bottom_percent": {"Zr 4d": 83, "F 2p": 14, "the rest": 3}, "shares_of_the_highest_filled_state_percent": {"F 2p": 100}, "shares_of_the_lowest_empty_state_percent": {"Zr 4d": 84, "F 2p": 13, "the rest": 3}}, "ground_state": {"method": "r²SCAN", "program": "our DFT code", "energy_above_hull_meV_per_atom": 0, "magnetic_order": "none"}, "run_times": {"this_property": ["Our DFT code, r²SCAN single point with density of states (9 atoms, 6×6×6 k-mesh, 2,028-point k-mesh for the density of states): 4 s on 16 vCPUs (AMD EPYC)."]}}